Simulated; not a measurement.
{"material": "amorphous SiO₂/largely crystalline HfO₂ with an oxide layer of 50% Dy and 50% Nd", "family": "dipole layers between amorphous silica and largely crystalline hafnia", "design": {"dopant": "Dy", "codopant": "Nd", "share": 50}, "added_cations_1e14_per_cm2": {"Dy": 3.63, "Nd": 3.63}, "method": "Learned potentials made this structure. NEP89 quenched the two films, and PET-MAD relaxed them, and then, with every mass set to 25 u, melted the middle of the stack at 5000 K, held it at 3200 K for 4.5 ps, cooled it to 1400 K in 9 ps and then to 100 K, and relaxed it. r²SCAN in our DFT code at 500 eV (PAW, Γ point, dipole correction) then relaxed it for up to 12 steps, towards 0.12 eV/Å. Atoms tagged 0 stayed where the potentials put them, and those tagged 2 moved as one body. The undoped stacks' and crystalline oxides' values were calculated beforehand in our DFT code, with the same PAW files. A threshold shift is the vacuum step of a blank, which is the same stack with a layer of HfO₂, less this stack's. The learned potential is poor for open 4f shells, so it melted Y in place of Dy, and only the DFT relaxation tells the two apart. There Dy is trivalent, with its 4f electrons held in the core, so their levels are left out of the gap. The learned potential is poor for open 4f shells, so it melted La in place of Nd, and only the DFT relaxation tells the two apart. There Nd is trivalent, with its 4f electrons held in the core, so their levels are left out of the gap.", "check_against_measurements": "This method missed its check: for six elements, differences between mean shifts were 0.32 V off, where 0.25 was allowed and predicting no change gives 0.44. That supports a large change's direction, and not its size. The other quantities are unchecked. Measured with Dy alone, in other stacks: about −0.25 V from a 1 nm cap, of which an unknown share reached the interface (Van Elshocht et al., Journal of Vacuum Science and Technology B 27, 209, 2009). No measured shift was compared for Nd.", "limits": "There is no silicon channel, gate metal or fixed charge, and the layer was put at the interface by hand. The potentials have no explicit long-range electrostatics. PET-MAD's energies favour large dipoles more than r²SCAN's do, so it probably exaggerates differences between layers. The slab's free faces can set its gap. The melt's height is fixed by an assumed volume for each oxide, which the added thickness mostly repeats.", "note": "This is one small glass. Its step scatters from glass to glass by 0.6 to 1.2 V, depending on the layer, so only the mean of many is a prediction. A state's shares are as our DFT code divides it among the atoms, and another division would give other shares.", "caution": "Some of these results are doubtful; see the notes after them.", "zero_of_the_shifts": "The blank only adds HfO₂ to HfO₂, which should shift nothing, yet its vacuum step lies 0.26 ± 0.05 V from that of the stack with no layer, for an unknown cause. So the zero of these shifts is unsure by about that much, and those from the blank were mostly more negative than the measured ones.", "threshold_shift_of_all_cells_V": {"mean": -0.592, "standard_error": 0.069, "cells": 128, "mean_from_the_stack_with_no_layer": -0.327}, "r2SCAN": {"vacuum_step_hafnia_less_silica_eV": -1.492, "slab_gap_eV": 4.3, "highest_filled_state_shares": {"O": 0.94, "Si": 0.01, "Hf": 0.02, "Nd": 0.03, "Dy": 0.01}, "lowest_empty_state_shares": {"O": 0.55, "Si": 0.03, "Hf": 0.15, "Nd": 0.12, "Dy": 0.15}, "threshold_shift_V": -0.508, "largest_force_left_eV_per_angstrom": 0.069, "dopants": {"Dy": {"effective_coordination_number": 5.86, "oxygen_bond_angstrom": 2.281, "share_of_its_oxygens_on_Si": 0.19, "share_of_its_oxygens_on_Hf": 0.81}, "Nd": {"effective_coordination_number": 5.13, "oxygen_bond_angstrom": 2.393, "share_of_its_oxygens_on_Si": 0.5, "share_of_its_oxygens_on_Hf": 0.5}}, "Si_O_Si_bridges": 44, "oxygens_on_one_Si": 8, "O_O_bonds": 0}, "HSE06_on_that_structure": {"vacuum_step_hafnia_less_silica_eV": -1.622, "slab_gap_eV": 5.327}, "structure_from_the_learned_potentials": {"cell_angstrom": [10.5, 10.5, 29.0], "elements": "O O O O Si O O Si O O O Si O O Si O O Si O O O O O O O O O O Si O Si O Si O O Si O Si O O O O Si O Si O O Si O O Si Si Si O O Si O O O O O Si Si O Si Si O Si Si Si O O O O O O O O O O O Hf Hf O Hf Hf O O O O O O O O O O O O O Hf O Hf O Hf O O O Hf O O O O Hf O O O O O Hf O Hf O Hf Hf Hf Hf Hf Hf Hf Hf O O O Hf Hf O O Hf O O O Hf O Hf Nd O O Nd Nd O O O O Dy O Nd Dy Dy Dy O O O O O", "tags": "10111101010011110011001101001001100010001001010101010111000000010100100111211111222121211122212122222212121112221111221211211111212212222222111211111111111111111111", "positions_angstrom": [[1.096, 1.937, 9.742], [8.316, 8.392, 5.234], [4.491, 6.114, 12.187], [4.839, 2.299, 12.671], [5.668, 2.507, 11.298], [9.948, 6.616, 12.398], [6.318, 6.711, 5.055], [8.404, 2.64, 12.414], [1.421, 1.264, 5.309], [9.079, 8.12, 14.387], [6.534, 1.057, 5.734], [5.37, 5.598, 5.747], [8.295, 8.622, 9.685], [4.178, 5.454, 9.605], [9.279, 8.144, 12.814], [2.134, 8.586, 13.83], [9.181, 1.003, 5.375], [1.27, 0.757, 8.606], [0.475, 10.296, 14.862], [9.81, 2.11, 11.722], [0.269, 9.429, 5.51], [5.67, 9.144, 5.542], [7.807, 8.315, 12.12], [3.184, 7.619, 8.475], [2.613, 5.385, 7.35], [8.532, 4.314, 12.265], [7.86, 4.992, 7.911], [8.038, 2.604, 7.092], [5.248, 5.66, 10.829], [3.978, 0.631, 5.51], [2.709, 4.539, 5.966], [9.148, 5.915, 10.08], [7.045, 8.329, 10.671], [3.137, 3.019, 6.263], [5.168, 0.045, 7.807], [8.206, 8.943, 8.134], [1.298, 9.717, 9.152], [0.126, 0.5, 5.893], [1.202, 4.577, 5.374], [2.591, 0.856, 7.679], [5.79, 4.137, 10.982], [9.595, 8.329, 7.556], [6.825, 8.054, 5.817], [6.309, 6.872, 10.484], [2.78, 1.459, 6.178], [5.136, 1.567, 10.047], [8.992, 4.563, 5.572], [9.571, 5.287, 11.525], [10.44, 6.802, 5.581], [7.23, 2.095, 11.444], [10.389, 5.257, 6.054], [2.554, 8.707, 9.543], [3.793, 6.082, 8.191], [2.137, 7.816, 10.805], [9.463, 3.469, 9.429], [1.094, 9.919, 13.426], [3.939, 5.173, 5.078], [8.042, 10.459, 7.569], [7.034, 8.044, 7.446], [0.086, 0.824, 7.505], [4.993, 6.322, 7.148], [9.786, 8.22, 5.94], [7.77, 4.099, 6.562], [6.102, 9.594, 10.299], [9.235, 4.966, 8.781], [5.041, 0.041, 9.459], [6.305, 4.276, 5.903], [5.329, 0.082, 6.184], [0.027, 2.892, 10.505], [7.97, 1.132, 6.457], [10.423, 5.112, 7.689], [3.663, 9.846, 9.872], [4.563, 3.618, 20.318], [9.839, 3.448, 20.306], [5.712, 7.069, 23.89], [10.179, 9.086, 18.18], [4.742, 2.047, 18.194], [7.093, 3.441, 19.829], [4.666, 0.056, 20.257], [5.568, 9.436, 14.754], [8.475, 1.818, 22.128], [1.755, 8.815, 23.517], [4.341, 0.066, 22.418], [2.348, 8.734, 16.855], [9.589, 3.568, 22.417], [8.695, 3.581, 18.599], [5.753, 5.312, 21.934], [1.884, 0.006, 19.682], [9.94, 5.201, 18.43], [7.503, 8.638, 18.358], [8.154, 7.064, 23.943], [2.902, 0.066, 23.941], [3.226, 5.316, 22.129], [6.585, 5.695, 15.385], [0.462, 7.068, 23.889], [3.634, 0.49, 15.75], [5.712, 3.565, 23.892], [0.505, 8.814, 21.932], [2.903, 3.565, 23.945], [1.754, 5.315, 23.517], [8.154, 0.065, 23.941], [7.007, 8.814, 23.518], [7.134, 6.996, 20.133], [1.755, 1.813, 23.517], [2.033, 2.051, 18.13], [0.503, 5.316, 21.931], [9.844, 0.066, 20.292], [0.744, 8.918, 19.897], [4.634, 7.011, 20.118], [3.226, 1.817, 22.128], [8.477, 8.815, 22.128], [8.474, 5.317, 22.127], [8.664, 6.948, 18.665], [1.979, 0.602, 12.833], [2.21, 5.167, 18.159], [4.839, 5.033, 18.092], [8.153, 3.567, 23.944], [5.753, 1.808, 21.935], [5.985, 5.359, 19.859], [0.502, 1.807, 21.933], [3.256, 3.543, 18.687], [7.106, 0.337, 19.495], [7.006, 1.814, 23.519], [5.936, 8.79, 19.731], [3.629, 9.014, 15.199], [0.903, 5.402, 19.776], [0.701, 1.795, 19.762], [8.649, 10.472, 18.278], [4.34, 3.567, 22.421], [5.813, 1.799, 19.87], [2.903, 7.065, 23.942], [5.754, 8.813, 21.934], [1.862, 3.579, 20.157], [9.591, 0.066, 22.416], [7.006, 5.315, 23.519], [3.226, 8.816, 22.128], [0.462, 3.568, 23.887], [4.341, 7.068, 22.418], [5.713, 0.067, 23.89], [0.462, 0.066, 23.889], [1.86, 7.276, 19.559], [6.217, 4.328, 16.713], [7.404, 5.355, 18.212], [9.591, 7.066, 22.416], [7.109, 8.028, 15.803], [9.695, 1.789, 18.307], [4.99, 3.416, 15.424], [6.518, 1.208, 15.181], [2.051, 6.421, 12.429], [2.69, 4.577, 13.801], [7.528, 2.884, 16.999], [4.795, 8.863, 18.087], [7.988, 10.391, 16.417], [3.368, 0.218, 18.002], [4.114, 7.062, 15.603], [2.98, 2.227, 14.081], [3.456, 7.035, 17.975], [0.17, 8.562, 16.06], [4.662, 5.352, 14.261], [8.095, 2.18, 13.895], [9.928, 7.106, 20.27], [0.478, 4.384, 11.254], [9.078, 7.209, 16.755], [10.45, 9.207, 12.44]]}, "structure_after_r2SCAN": {"cell_angstrom": [10.5, 10.5, 29.0], "elements": "O O O O Si O O Si O O O Si O O Si O O Si O O O O O O O O O O Si O Si O Si O O Si O Si O O O O Si O Si O O Si O O Si Si Si O O Si O O O O O Si Si O Si Si O Si Si Si O O O O O O O O O O O Hf Hf O Hf Hf O O O O O O O O O O O O O Hf O Hf O Hf O O O Hf O O O O Hf O O O O O Hf O Hf O Hf Hf Hf Hf Hf Hf Hf Hf O O O Hf Hf O O Hf O O O Hf O Hf Nd O O Nd Nd O O O O Dy O Nd Dy Dy Dy O O O O O", "tags": "10111101010011110011001101001001100010001001010101010111000000010100100111211111222121211122212122222212121112221111221211211111212212222222111211111111111111111111", "positions_angstrom": [[1.129, 1.955, 9.723], [8.316, 8.392, 5.234], [4.451, 6.106, 12.13], [4.976, 2.118, 12.64], [5.731, 2.442, 11.253], [10.025, 6.57, 12.389], [6.318, 6.711, 5.055], [8.43, 2.591, 12.362], [1.421, 1.264, 5.309], [9.15, 8.078, 14.318], [6.534, 1.057, 5.734], [5.37, 5.598, 5.747], [8.294, 8.606, 9.677], [4.198, 5.394, 9.571], [9.334, 8.1, 12.748], [2.094, 8.288, 13.781], [9.181, 1.003, 5.375], [1.27, 0.757, 8.606], [0.59, 10.096, 14.816], [9.865, 2.091, 11.708], [0.269, 9.429, 5.51], [5.67, 9.144, 5.542], [7.848, 8.228, 12.082], [3.192, 7.61, 8.484], [2.613, 5.385, 7.35], [8.574, 4.274, 12.267], [7.86, 4.992, 7.911], [8.038, 2.604, 7.092], [5.241, 5.625, 10.801], [3.978, 0.631, 5.51], [2.709, 4.539, 5.966], [9.148, 5.903, 10.088], [7.051, 8.282, 10.654], [3.137, 3.019, 6.263], [5.168, 0.045, 7.807], [8.206, 8.943, 8.134], [1.307, 9.719, 9.165], [0.126, 0.5, 5.893], [1.202, 4.577, 5.374], [2.591, 0.856, 7.679], [5.752, 4.1, 11.052], [9.595, 8.329, 7.556], [6.825, 8.054, 5.817], [6.32, 6.819, 10.467], [2.78, 1.459, 6.178], [5.154, 1.538, 10.008], [8.992, 4.563, 5.572], [9.595, 5.261, 11.518], [10.44, 6.802, 5.581], [7.315, 2.109, 11.29], [10.389, 5.257, 6.054], [2.541, 8.677, 9.571], [3.793, 6.082, 8.191], [2.128, 7.751, 10.802], [9.476, 3.468, 9.427], [1.182, 9.733, 13.366], [3.939, 5.173, 5.078], [8.042, 10.459, 7.569], [7.034, 8.044, 7.446], [0.086, 0.824, 7.505], [4.993, 6.322, 7.148], [9.786, 8.22, 5.94], [7.77, 4.099, 6.562], [6.099, 9.547, 10.301], [9.235, 4.966, 8.781], [5.04, 0.001, 9.455], [6.305, 4.276, 5.903], [5.329, 0.082, 6.184], [0.053, 2.891, 10.487], [7.97, 1.132, 6.457], [10.423, 5.112, 7.689], [3.666, 9.814, 9.883], [4.783, 3.311, 20.084], [10.062, 3.152, 20.069], [5.938, 6.763, 23.654], [10.411, 8.843, 17.918], [4.973, 1.735, 17.968], [7.318, 3.125, 19.612], [4.874, -0.25, 20.006], [5.721, 9.156, 14.582], [8.7, 1.512, 21.892], [1.98, 8.508, 23.281], [4.566, -0.24, 22.181], [2.61, 8.564, 16.708], [9.814, 3.262, 22.181], [8.899, 3.267, 18.362], [5.978, 5.006, 21.698], [2.098, -0.29, 19.494], [10.162, 4.874, 18.194], [7.756, 8.32, 18.121], [8.379, 6.758, 23.707], [3.128, -0.241, 23.705], [3.451, 5.01, 21.893], [6.691, 5.56, 15.233], [0.687, 6.761, 23.653], [3.898, 0.291, 15.557], [5.938, 3.259, 23.656], [0.73, 8.508, 21.696], [3.128, 3.259, 23.709], [1.979, 5.009, 23.281], [8.379, -0.241, 23.705], [7.232, 8.508, 23.282], [7.35, 6.702, 19.906], [1.98, 1.507, 23.281], [2.255, 1.738, 17.921], [0.728, 5.01, 21.694], [10.052, -0.244, 20.062], [0.945, 8.628, 19.653], [4.843, 6.711, 19.882], [3.451, 1.511, 21.892], [8.702, 8.509, 21.892], [8.699, 5.01, 21.891], [8.891, 6.612, 18.425], [2.188, 0.335, 12.823], [2.431, 4.86, 17.929], [5.05, 4.758, 17.876], [8.379, 3.261, 23.708], [5.978, 1.501, 21.699], [6.196, 5.07, 19.636], [0.728, 1.5, 21.697], [3.476, 3.241, 18.457], [7.322, 0.006, 19.297], [7.231, 1.508, 23.283], [6.186, 8.496, 19.496], [3.789, 8.797, 14.996], [1.119, 5.093, 19.534], [0.917, 1.495, 19.532], [8.852, 10.187, 18.044], [4.565, 3.261, 22.185], [6.042, 1.496, 19.64], [3.128, 6.759, 23.706], [5.979, 8.507, 21.698], [2.088, 3.276, 19.93], [9.816, -0.24, 22.18], [7.231, 5.009, 23.283], [3.451, 8.509, 21.891], [0.688, 3.261, 23.65], [4.566, 6.761, 22.182], [5.938, -0.24, 23.654], [0.687, -0.24, 23.653], [2.059, 6.985, 19.289], [6.424, 4.11, 16.486], [7.618, 5.043, 18.008], [9.816, 6.76, 22.179], [7.297, 7.861, 15.697], [9.902, 1.49, 18.083], [5.117, 3.189, 15.285], [6.544, 0.976, 15.092], [2.077, 6.239, 12.364], [2.8, 4.341, 13.668], [7.69, 2.617, 16.778], [5.091, 8.544, 17.83], [8.023, 10.18, 16.268], [3.602, -0.094, 17.838], [4.142, 6.816, 15.386], [3.16, 2.029, 14.005], [3.675, 6.754, 17.762], [0.423, 8.244, 15.858], [4.759, 5.143, 14.106], [8.053, 2.068, 13.799], [10.149, 6.802, 20.03], [0.514, 4.385, 11.224], [9.327, 6.888, 16.537], [10.485, 9.171, 12.356]]}, "notes_on_the_results": {"known_limit": "Where our DFT code holds a lanthanide's 4f shell in the core, it uses pslibrary's PAW files with an added f projector. That projector was set by agreement with VASP, so a repeat in VASP isn't wholly independent. "}, "run_times": ["melt and quench of 2 cells with the learned potential PET-MAD, 64 runs (164 atoms): 3,372 to 6,911 s each on 4 vCPUs (AMD EPYC).", "r²SCAN relaxation in our DFT code, 128 runs (164 atoms): 130 to 1,704 s each on 16 vCPUs (AMD EPYC, Intel Xeon).", "HSE06 single point in our DFT code, 4 runs (164 atoms): 450 to 790 s each on 16 vCPUs (AMD EPYC)."]}